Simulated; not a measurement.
{"formula": "KTiF4", "space_group": "Pnma", "property": "Bader charges", "method": {"name": "r²SCAN+U (U = 1.4 eV on Ti), with Bader's analysis of the density", "program": "our DFT code", "known_error": "In our tests on over 100 crystals, our DFT code's and VASP's mean charges of an element differed by 0.01 e in the median, and by about 0.3 e at most, in perchlorates, where our DFT code's match a calculation with all the electrons."}, "notes": ["A Bader charge is not an oxidation state: in a salt it's usually smaller, and in an alloy it also counts how the atoms share the space.", "Our own script averages the atoms' charges, and gives any maximum of the density on a bond between two like atoms of a non-metal or metalloid to those atoms.", "The remaining notes are on the crystal's structure and ground state.", "In our tests on five chlorides and bromides, the gap in r²SCAN with a U was up to 1.5 eV too narrow. We have tested no fluoride, whose gap may be several eV too narrow.", "r²SCAN+U can choose the wrong magnetic order, or give one to a crystal that really has none.", "A U can give moments to a compound with one d electron that really has none, as it does the metal SrVO₃, and VO₂, whose ions really pair."], "caution": "The crystal's structure or ground state is in some doubt; see the notes after the results.", "structure": {"cell": {"a": 12.112, "b": 7.733, "c": 7.941}, "sites": [["K", "4c", 0.0102, 0.25, 0.1227], ["K", "4c", 0.0317, 0.25, 0.625], ["Ti", "8d", 0.2463, 0.5012, 0.3733], ["F", "4c", 0.2854, 0.25, 0.3259], ["F", "4c", 0.2965, 0.25, 0.9203], ["F", "8d", 0.0929, 0.0491, 0.3602], ["F", "8d", 0.1008, 0.0526, 0.8886], ["F", "8d", 0.2434, 0.0541, 0.6233]], "relaxed_in": "r²SCAN+U (U = 1.4 eV on Ti)", "starting_structure": "a calculated one from the Materials Project"}, "values": {"mean_charges_e": {"K": 0.91, "Ti": 2.21, "F": -0.78}, "mean_basin_volumes_Å3": {"K": 19.2, "Ti": 8.1, "F": 15.7}}, "ground_state": {"method": "r²SCAN+U", "program": "our DFT code", "energy_above_hull_meV_per_atom": 0, "magnetic_order": "antiferromagnetic"}, "notes_on_the_results": {"notes": ["The basins leave out 3% of the cell, where the density is under 0.001 electrons per bohr³.", "The remaining notes are on the crystal's structure and ground state.", "In rougher runs, whose k-points may differ, another magnetic order lies only 1.8 meV per Ti above the one that is given, and has a gap in r²SCAN+U that is about 0.3 eV narrower."]}, "run_times": {"this_property": ["Our DFT code, r²SCAN+U single point with Bader charges (48 atoms, 75 k-points, spin-polarised): 3.1 min on 16 vCPUs (AMD EPYC)."]}}